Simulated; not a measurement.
{"formula": "Cs2CoF4", "space_group": "I4/mmm", "property": "magnetic ground state among collinear orders", "method": {"name": "r²SCAN+U (U = 2.3 eV on Co)", "program": "dft", "known_error": "On oxides and halides with a U in our tests, it told rightly whether a magnet has a net moment or is an antiferromagnet in 158 of 184, missed measured ordered moments by 0.3 μB on average, and gave an order to 10 of 11 that really have none. Its competing phases and elements may have used any of our builds. Put on one zero, their energies agreed within 0.13 meV per atom in nine of ten, but about one magnetic run in fifty ended in another state."}, "notes": ["The moments are spins alone, and a site's is that within a sphere whose radius is about 0.4 of its atom's shortest bond.", "A label such as F2 counts that element's sites, in the structure's order.", "In our tests on five chlorides and bromides, the gap in r²SCAN with a U was up to 1.5 eV too narrow. We have tested no fluoride, whose gap may be several eV too narrow."], "caution": "Some of these results are doubtful; see the notes after them.", "structure": {"cell": {"a": 4.255, "c": 14.591}, "sites": [["Cs", "4e", 0, 0, 0.3524], ["Co", "2a", 0, 0, 0], ["F", "4c", 0, 0.5, 0], ["F", "4e", 0, 0, 0.1374]], "relaxed_in": "r²SCAN+U (U = 2.3 eV on Co)", "starting_structure": "a calculated one from the Alexandria database"}, "values": {"magnetic_order": "antiferromagnetic", "kind_of_order_is_decided_in_this_method": true, "net_moment_μB_per_formula_unit": 0.0, "site_moments_μB": {"Co": [2.62, -2.62], "F2": [0.03, -0.03]}, "list_of_orders": [{"order": "the ground state's order (spins opposed in all of the Co–Co pairs at 4.26 Å and half at 7.89 Å)", "energy_meV_per_magnetic_atom": -26}, {"order": "spins opposed in half of the Co–Co pairs at 4.26 Å and half at 7.89 Å", "energy_meV_per_magnetic_atom": -13.2}, {"order": "spins opposed in none of the Co–Co pairs at 4.26 Å and all at 7.89 Å", "energy_meV_per_magnetic_atom": 0.0}, {"order": "parallel spins", "energy_meV_per_magnetic_atom": 0}]}, "ground_state": {"method": "r²SCAN+U", "program": "dft", "energy_above_hull_meV_per_atom": 0}, "notes_on_the_results": {"notes": ["By their coarse meshes of k-points, the list's energies can be several meV off.", "Spins are opposed in all of the Co–Co pairs at 4.26 Å and in none at 6.02 Å. The spins form alternating (1 −1 0) layers, 3.0 Å apart. In the usual tetragonal axes of the undistorted crystal, they are (110) layers. The pairs that F bridges at over 140° are Co–F–Co at 4.26 Å (180°), all opposed.", "This is the lowest state found from five collinear starts. The list's distances and energies, per Co, are from rougher runs with fewer k-points, on the structure relaxed from parallel spins. With the two compared states relaxed and with the full k-points, this state lies 26 meV per Co below parallel spins. The list leaves out the state without moments, which lies at +2428.", "The electrons with a U may settle in several states, and this is the lowest that a search found in this cell. The orbitals with a U have less symmetry than the starting structure, and the atoms were free to follow. A run that starts from free atoms' orbitals, with high parallel spins, ends instead in a metal. That lies 132 meV per atom above the lowest state that a search of the orbitals finds, with both on a starting guess that a learned potential had relaxed and DFT hadn't."]}}